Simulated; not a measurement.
{"formula": "W2Pd3Pt4", "space_group": "C2/m", "property": "Bader charges", "method": {"name": "r²SCAN, with Bader's analysis of the density", "program": "our DFT code", "known_error": "In our tests on over 100 crystals, our DFT code's and VASP's mean charges of an element differed by 0.01 e in the median, and by about 0.3 e at most, in perchlorates, where our DFT code's match a calculation with all the electrons."}, "notes": ["A Bader charge is not an oxidation state: in a salt it's usually smaller, and in an alloy it also counts how the atoms share the space.", "Our own script averages the atoms' charges, and gives any maximum of the density on a bond between two like atoms of a non-metal or metalloid to those atoms.", "Electrons between the atoms, as in an electride, count as an atom's unless the density has a maximum there.", "The values leave out spin–orbit coupling."], "values": {"mean_charges_e": {"W": 1.33, "Pd": -0.18, "Pt": -0.53}, "mean_basin_volumes_Å3": {"W": 13.1, "Pd": 14.2, "Pt": 16.6}}, "structure": {"cell": {"a": 8.739, "b": 3.897, "c": 8.321, "beta": 107.65}, "sites": [["W", "4i", 0.3304, 0, 0.7712], ["Pd", "2a", 0, 0, 0], ["Pd", "4i", 0.328, 0, 0.442], ["Pt", "4i", 0.001, 0, 0.3252], ["Pt", "4i", 0.3321, 0, 0.1083]], "relaxed_in": "r²SCAN", "starting_structure": "a calculated one from the Alexandria database"}, "ground_state": {"method": "r²SCAN", "program": "our DFT code", "energy_above_hull_meV_per_atom": 17, "magnetic_order": "none"}, "run_times": {"this_property": ["Our DFT code, r²SCAN single point with Bader charges (9 atoms, 675 k-points): 18 s on 16 vCPUs (AMD EPYC)."]}}